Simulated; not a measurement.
{"formula": "Zr4FePt", "space_group": "I422", "property": "Bader charges", "method": {"name": "r²SCAN, with Bader's analysis of the density", "program": "our DFT code", "known_error": "In our tests on over 100 crystals, our DFT code's and VASP's mean charges of an element differed by 0.01 e in the median, and by about 0.3 e at most, in perchlorates, where our DFT code's match a calculation with all the electrons."}, "notes": ["A Bader charge is not an oxidation state: in a salt it's usually smaller, and in an alloy it also counts how the atoms share the space.", "Our own script averages the atoms' charges, and gives any maximum of the density on a bond between two like atoms of a non-metal or metalloid to those atoms.", "Electrons between the atoms, as in an electride, count as an atom's unless the density has a maximum there.", "The values leave out spin–orbit coupling.", "The remaining notes are on the crystal's structure and ground state.", "r²SCAN puts the magnetic metals Cr, Fe and Co too low in energy beside many of their compounds, so one that has been made can seem unstable, most of all where that element is among its competing phases.", "r²SCAN can give a metal moments that are too large, or that the real one lacks, and can choose the wrong order."], "values": {"mean_charges_e": {"Zr": 0.86, "Fe": -1.07, "Pt": -2.36}, "mean_basin_volumes_Å3": {"Zr": 18.6, "Fe": 18.8, "Pt": 25.9}}, "structure": {"cell": {"a": 6.697, "c": 5.312}, "sites": [["Zr", "8j", 0.1611, 0.6611, 0.25], ["Fe", "2a", 0, 0, 0], ["Pt", "2b", 0, 0, 0.5]], "relaxed_in": "r²SCAN", "starting_structure": "a calculated one, made by putting other elements into a structure from the Materials Project or the Crystallography Open Database and relaxing it with the learned potential PET-OMat"}, "ground_state": {"method": "r²SCAN", "program": "our DFT code", "energy_above_hull_meV_per_atom": 60, "magnetic_order": "ferromagnetic"}, "run_times": {"this_property": ["Our DFT code, r²SCAN single point with Bader charges (6 atoms, 768 k-points, spin-polarised): 92 s on 4 vCPUs (AMD EPYC)."]}}